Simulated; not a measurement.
{"formula": "Y3Pd20Ge6", "space_group": "Fm-3m", "property": "optical response and colour of a metal", "method": {"name": "r²SCAN", "program": "dft", "known_error": "In our tests on 21 metals, its reflectance near 633 nm missed the measured one by 4 percentage points in the median, but by 19 to 28 in copper, TiN and AuAl₂, and in an earlier test by 38 in VN."}, "notes": ["The spectrum is that of independent particles, without local fields or spin–orbit coupling. The free electrons' damping isn't calculated, but taken as 0.1 eV. The transitions between bands are smeared by 0.1 eV, and their lifetimes, which would smooth peaks and dips, are left out.", "A reflectance is a flat surface's at normal incidence, and the colour is that of its mirror reflection in daylight. They and ε are means over polarisations. The film is free-standing and has that mean ε, and the sunlight is AM1.5G. The sphere is far smaller than the wavelength, and a value for a range is a mean over photon energy. The dip is the lowest clear local minimum from 390 to 750 nm, and its place is only rough.", "The lowest plasmon is taken as the first energy at which ε₁ rises through zero with an ε₂ under 2, or under 5 if that zero is sharp."], "structure": {"cell": {"a": 12.403}, "sites": [["Y", "4a", 0, 0, 0], ["Y", "8c", 0.25, 0.25, 0.25], ["Pd", "32f", 0.3818, 0.3818, 0.3818], ["Pd", "48h", 0, 0.1738, 0.1738], ["Ge", "24e", 0.2677, 0, 0]], "relaxed_in": "r²SCAN", "starting_structure": "a calculated one from the Alexandria database"}, "values": {"unscreened_plasma_energy_of_free_electrons_eV": 2.83, "lowest_plasmon_eV": null, "interband_onset_eV": null, "reflectance_percent": {"450 nm": 46, "550 nm": 43, "633 nm": 52, "650 nm": 55}, "permittivity_at_633_nm": {"ε1": -3.5, "ε2": 12}, "dip_in_reflectance": {"wavelength_nm": 530, "reflectance_percent": 43}, "interband_ε2": {"0.5 eV": 69, "0.75 eV": 36, "1 eV": 37, "1.25 eV": 36, "1.5 eV": 27, "2 eV": 11, "3 eV": 12, "5 eV": 5.3}, "plasmonic_quality_−ε1/ε2_at_633_nm": 0.3, "colour_CIELAB": {"L*": 73, "a*": 6, "b*": -2, "C*": 6}, "sunlight_absorbed_by_an_opaque_piece_percent": 43, "daylight_through_a_10_nm_film_percent": 35, "absorption_of_a_small_sphere_in_water_um2_per_um3": {"400 to 700 nm": 19, "700 to 1350 nm": 5.0}, "mean_interband_ε2_from_800_to_2500_nm": 38}, "ground_state": {"method": "r²SCAN", "program": "dft", "energy_above_hull_meV_per_atom": 11, "magnetic_order": "none"}, "notes_on_the_results": {"notes": ["The mean ε₁ first rises through zero at 0.91 eV, but with an ε₂ of 37 that is too damped to count as a plasmon. The mean ε has no plasmon up to 24 eV.", "Up to 8 eV, the mean ε₂ of the transitions between bands has local peaks of 14 at 2.8 eV and 6.6 at 6.1 eV. It is already over 1 at 0.3 eV, the lowest energy that is looked at, so no onset is given.", "Between 0.5 and 5 eV, a small sphere of it in water absorbs with its most prominent peak at 4.97 eV, where its cross-section for each volume is 80 μm² per μm³ and ε is −0.92 + 5.4i. The sphere's plasmon needs ε₁ near −3.5 and a small ε₂."]}, "run_times": {"this_property": ["r²SCAN single point with independent-particle optics (29 atoms, 5×5×5 k-mesh, 496 bands, k·p interpolation between the k-points): 8.5 min on 4 vCPUs (Intel Xeon)."]}}